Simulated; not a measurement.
{"formula": "CdV2O6", "space_group": "C2/m", "property": "point defect", "of": {"defect": "V vacancy"}, "method": {"name": "HSE06 supercell at one k-point, with the atoms held where r²SCAN left them after a search in PBEsol, and corrected for its size", "program": "VASP 6.6.1, with our DFT code for the band gap and the permittivities, and pydefect 0.10.1 for the correction"}, "notes": ["Charges from +1 to −5 were calculated, in a supercell of 72 atoms whose images lie 9.9 Å apart. There, at one mean-value k-point, away from Γ, VASP relaxed 52 defect structures with PBEsol, and then, with r²SCAN, the best at each charge that the defect held. A relaxation stops, often at its first step in the second functional, once it is predicted to gain under 4 meV more in the first or 8 meV in the second, and that gain is counted. One that runs out of steps may have up to 50 meV left. The size correction (after Kumagai and Oba) uses a static permittivity of 9 to 27 by axis.", "Each charge's spin was chosen at a k-point that splits degenerate levels, and in PBEsol unless another came close there, so a higher one may be the true one. Only the nearest neighbours are listed, so longer bonds may be left out.", "In such a compound of V, HSE06's gap may be too wide as well as too narrow, and the levels' depths err with it.", "The remaining notes are on the crystal's structure and ground state.", "In our tests on thirteen oxides of pentavalent V, the gap in r²SCAN was from 13% narrower than the measured one to 30% wider, and more often wider."], "caution": "Some of these results are doubtful; see the notes after them.", "values": {"host_band_gap_eV": 3.69, "stable_charges": null, "transition_levels": [{"charges": "+1/0", "above_valence_band_eV": 0.99, "below_conduction_band_eV": 2.69}, {"charges": "0/-1", "above_valence_band_eV": 1.52, "below_conduction_band_eV": 2.17}, {"charges": "-1/-2", "above_valence_band_eV": 2.59, "below_conduction_band_eV": 1.09}, {"charges": "-2/-5", "above_valence_band_eV": null, "below_conduction_band_eV": null}]}, "structure": {"cell": {"a": 9.403, "b": 3.538, "c": 6.979, "beta": 112.48}, "sites": [["Cd", "2a", 0, 0, 0], ["V", "4i", 0.1863, 0, 0.6398], ["O", "4i", 0.0298, 0, 0.6976], ["O", "4i", 0.3051, 0, 0.4361], ["O", "4i", 0.3338, 0, 0.8706]], "relaxed_in": "r²SCAN", "starting_structure": "a measured one from the Crystallography Open Database"}, "ground_state": {"method": "r²SCAN", "program": "our DFT code", "energy_above_hull_meV_per_atom": 0, "magnetic_order": "none"}, "notes_on_the_results": {"notes": ["VASP then ran HSE06 on seven of the defect's structures and on the perfect cell, with the atoms held. Those are the states that were stable in r²SCAN or might become so, and the hybrid hasn't tested any other charge. The valence-band top is the perfect cell's highest level, moved by r²SCAN's step from its k-point to the true top, and the gap of 3.7 eV is HSE06's by our DFT code.", "The study in r²SCAN has these doubts. The closed shell at a charge of −3 came out unstable beside a stable open one, from whose structure it wasn't started. So a lower form or spin of it may have been missed, and its energy and levels aren't settled. With the Fermi level at the valence-band top, Cd on V's site and a distant vacancy of Cd together cost 0.9 eV less, so there this vacancy may turn into such a pair. The hybrid ran only on its structures, so a level beside a charge of −3 isn't settled here either.", "As the Fermi level rises through the gap, the defect's charge seems to go from +1 to 0, then −1, then −2, then −5. (+1/0) lies 0.99 eV above the valence-band top and 2.69 eV below the conduction-band bottom. (0/−1) lies 1.52 eV above the valence-band top and 2.17 eV below the conduction-band bottom. (−1/−2) lies 2.59 eV above the valence-band top and 1.09 eV below the conduction-band bottom. (−2/−5) isn't settled, and came out 3.09 eV above the valence-band top and 0.60 eV below the conduction-band bottom. It takes more than one electron at once (negative U), and there the charge −3 lies 0.49 eV higher and −4 lies 0.48 eV higher.", "Counting from the valence-band top, the study from r²SCAN's energies, in the same gap, has (+1/0) at 0.88 eV; (0/−1) at 1.32 eV; (−1/−2) at 2.45 eV; (−2/−5) at 2.94 eV. Not all of that study's levels are settled.", "At a charge of −5, one Cd atom nearby moves 1.8 Å towards the site, and then has 4 O at 2.03 to 2.35 Å. At a charge of −2, with one unpaired electron and 94% of the atoms' spin on two O, one O atom nearby moves 1.3 Å, and then has 1 O at 1.34 Å. At a charge of −1, with two unpaired electrons and 94% of the atoms' spin on two O, one O atom nearby moves 1.3 Å, and then has 1 O at 1.22 Å. At a charge of 0, with one unpaired electron and 92% of the atoms' spin on two O, one O atom nearby moves 1.5 Å, into the empty site, and then has 2 O at 1.31 to 1.42 Å. At a charge of +1, one O atom nearby moves 1.3 Å towards the site, and then has 2 O at 1.43 to 1.48 Å, while one other O atom moves 1.2 Å towards the site, and 4 atoms have between them formed 3 O–O bonds of 1.43 to 1.48 Å.", "At a charge of −4, HSE06 leaves a force of 1.3 eV/Å, net of any in the perfect cell, on an atom of a localised state that misses being stable by 0.48 eV, so that state might gain up to some tenths of an eV by relaxing.", "At a charge of −3 or above, the vacancy's holes can bond the anions around it in many ways. So further starting structures brought those anions together, or moved one towards the empty site. The most promising new structures, if any, were also relaxed in r²SCAN, and count where it finds them clearly lower. A still lower one isn't ruled out. At a charge of −5 the correction for the cell's size is 3.2 eV. It takes the charge as a point, and hasn't been tested here at so high a charge, so what rests on that state is less sure than usual.", "Another form of this crystal is 1 meV per atom lower, so this one may be unstable to a distortion that this supercell can't hold."], "on_the_method": {"known_error": "This sort of defect wasn't checked systematically, but donors' levels deeper than 0.1 eV were 0.3 eV from measured ones on average, and anion vacancies' 0.5 eV."}}, "run_times": {"this_property": ["Our DFT code, r²SCAN single point (9 atoms, 100 k-points): 6 s on 4 vCPUs (Intel Xeon 6975P-C).", "Our DFT code, HSE06 single point with band energies (9 atoms, 100 k-points, bands at 6 k-points): 36 s on 16 vCPUs (AMD EPYC).", "Our DFT code, r²SCAN single point with band energies (9 atoms, 225 k-points, bands at 4 k-points): 15 s on 4 vCPUs (Intel Xeon Platinum 8259CL).", "Our DFT code, r²SCAN DFPT Γ-point phonons, permittivity and Born charges with their ground state (9 atoms, 144 k-points, further k-points of its own for the field's response): 14 s on 16 vCPUs (AMD EPYC).", "pydefect, finite-size charge corrections, 63 runs: 2 to 3 s each on 4 vCPUs, summing to 2.3 min.", "Its runs, timed or not, include those on the perfect crystal, and the semilocal search for the defect's structures."]}}